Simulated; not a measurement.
{"formula": "SrZn(OH)4·H2O", "space_group": "P-1", "property": "spin–orbit splittings at the band edges", "method": {"name": "r²SCAN with spin–orbit coupling", "program": "dft", "known_error": "In our tests on 11 semiconductors with no atom heavier than tellurium, r²SCAN's split-off energies were typically 5% under the measured ones (in Carrier and Wei, arXiv:cond-mat/0403409), while its gaps are usually too narrow, and its spin splittings have had only one test against measurement (Sakano et al., arXiv:1205.3005)."}, "notes": ["The bands, and so the gap, were made self-consistent with spin–orbit coupling, with no atom moved.", "The crystal has an inversion, which with time reversal keeps every level twofold, so no band's spins are split.", "Coordinates of k are in the reciprocal axes of the conventional cell.", "The remaining notes are on the crystal's structure and ground state.", "The gap in r²SCAN is typically 20 to 30% too narrow, by our tests."], "values": {"r²SCAN_gap_without_the_coupling_eV": 4.21, "r²SCAN_gap_with_the_coupling_eV": 4.21, "valence_top_at": "zone-boundary point k = (0, 0, 0.5)", "conduction_bottom_at": "Γ", "valence_spin_splitting_meV": 0, "valence_spin_splitting_coefficient_α_eV_Å": 0, "conduction_spin_splitting_meV": 0, "conduction_spin_splitting_coefficient_α_eV_Å": 0}, "structure": {"cell": {"a": 6.166, "b": 6.324, "c": 7.764, "alpha": 74.98, "beta": 65.69, "gamma": 71.86}, "sites": [["Sr", "2i", 0.058, 0.4071, 0.2523], ["Zn", "2i", 0.4049, 0.7608, 0.23], ["O", "2i", 0.1771, 0.7861, 0.106], ["O", "2i", 0.1829, 0.8961, 0.7098], ["O", "2i", 0.247, 0.3256, 0.9091], ["O", "2i", 0.2805, 0.5144, 0.4307], ["O", "2i", 0.3341, 0.0324, 0.3393], ["H", "2i", 0.0511, 0.017, 0.7782], ["H", "2i", 0.1813, 0.1985, 0.9255], ["H", "2i", 0.236, 0.8129, 0.9682], ["H", "2i", 0.234, 0.9575, 0.5692], ["H", "2i", 0.4194, 0.3987, 0.4448], ["H", "2i", 0.49, 0.0598, 0.3182]], "relaxed_in": "r²SCAN", "starting_structure": "a calculated one from the Materials Project"}, "ground_state": {"method": "r²SCAN", "program": "dft", "energy_above_hull_meV_per_atom": 0, "magnetic_order": "none"}, "notes_on_the_results": {"notes": ["Without the coupling, neither edge is a threefold level that lies clear of the other bands, so no split-off energy is given."]}, "run_times": {"this_property": ["r²SCAN+SOC single point with band energies (26 atoms, 48 k-points, with a search for the band edges over many further k-points): 15 s on 16 vCPUs (AMD EPYC)."]}}